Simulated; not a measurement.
{"formula": "Ag2ZnSiTe4", "space_group": "I-4", "property": "point defect", "of": {"defect": "Ag on Zn's site"}, "method": {"name": "DD-RSH-CAM supercell at one k-point, with the atoms held where r²SCAN+rVV10 left them after a search in PBEsol, and corrected for its size", "program": "VASP 6.6.1, with our DFT code for the band gap and the permittivities, and pydefect 0.10.1 for the correction", "known_error": "This sort of defect wasn't checked systematically, but donors' levels deeper than 0.1 eV were 0.4 eV from measured ones on average, and anion vacancies' 0.2 eV."}, "notes": ["Charges from +3 to −3 were calculated, in a supercell of 48 atoms whose images lie 11.6 Å apart. There, at one mean-value k-point, away from Γ, VASP relaxed 20 defect structures with PBEsol, and then, with r²SCAN+rVV10, the best at each charge that the defect held. A relaxation stops, often at its first step in the second functional, once it is predicted to gain under 4 meV more in the first or 8 meV in the second, and that gain is counted. One that runs out of steps may have up to 50 meV left. The size correction (after Kumagai and Oba) uses a static permittivity of 11.1 to 11.2 by axis.", "VASP then ran DD-RSH-CAM on four of the defect's structures and on the perfect cell, with the atoms held. Those are the states that were stable in r²SCAN or might become so, and the hybrid hasn't tested any other charge. The valence-band top is the perfect cell's highest level, moved by r²SCAN's step from its k-point to the true top, and the gap of 1.8 eV is DD-RSH-CAM's by our DFT code. These values leave out spin–orbit coupling, which narrows the ground state's gap by 0.18 eV. DD-RSH-CAM's share of exact exchange falls from 100% at short range to 11% at long range, which is the inverse of the crystal's electronic permittivity, and is half way between at 0.4 Å.", "Where Ag has a partly filled d or f shell, its levels are less sure, since its structures and spins are r²SCAN's, and a hybrid too can misplace such a shell.", "Only the nearest neighbours are listed, so longer bonds may be left out.", "The remaining notes are on the crystal's structure and ground state.", "r²SCAN+rVV10 puts Cu's and Ag's filled d levels too high, so such a compound's gap is typically 0.6 to 1.1 eV too narrow, and can close.", "With spin–orbit coupling a gap in r²SCAN+rVV10 is usually too narrow, so it needn't be nearer the real one than the gap without."], "caution": "Some of these results are doubtful; see the notes after them.", "structure": {"cell": {"a": 6.303, "c": 11.82}, "sites": [["Ag", "2a", 0, 0, 0], ["Ag", "2c", 0, 0.5, 0.25], ["Zn", "2b", 0, 0, 0.5], ["Si", "2d", 0, 0.5, 0.75], ["Te", "8g", 0.2242, 0.2593, 0.627]], "relaxed_in": "r²SCAN+rVV10", "starting_structure": "a calculated one, made by putting other elements into a structure from the Materials Project or the Crystallography Open Database and relaxing it with the learned potential PET-OMat"}, "values": {"host_band_gap_eV": 1.81, "stable_charges": [0, -1], "transition_levels": [{"charges": "0/-1", "above_valence_band_eV": null, "below_conduction_band_eV": null}]}, "ground_state": {"method": "r²SCAN+rVV10", "program": "our DFT code", "energy_above_hull_meV_per_atom": 0, "magnetic_order": "none"}, "notes_on_the_results": {"notes": ["A carrier is widely spread in the hybrid. In so small a cell its exchange with itself and the size correction then make its level too deep, so that isn't settled. In our tests such acceptors came out 0.15 to 0.35 eV deeper than measured.", "As the Fermi level rises through the gap, the defect's charge goes from 0 to −1. (0/−1) isn't settled, and came out 0.29 eV above the valence-band top and 1.52 eV below the conduction-band bottom. No positive state was found to be stable in the gap (though the crossing (+1/0) lies only 0.09 eV inside the valence band).", "Counting from the valence-band top, the study from r²SCAN+rVV10's energies, in HSE06's gap of 1.6 eV, has (0/−1) at 0.10 eV. That puts (0/−1) 1.46 eV below HSE06's conduction-band bottom.", "At a charge of −1, it has 4 Te at 2.73 Å, where Zn had 4 Te at 2.63 Å. At a charge of 0, with one unpaired electron and 40% of the atoms' spin on three Te, it has 4 Te at 2.73 Å, where Zn had 4 Te at 2.63 Å.", "At a charge of 0 a carrier has a wide orbital, which in so small a cell gains up to 0.18 eV too much by exchange with itself, so it may be bound that much less."]}, "run_times": {"this_property": ["Our DFT code, r²SCAN DFPT permittivity and Born charges with their ground state (8 atoms, 5×5×5 k-mesh, 6×6×6 k-mesh for the field's response in a reduced basis): 3.4 min on 16 vCPUs (Intel Xeon).", "Our DFT code, RPA@r²SCAN dielectric matrix at one q-point with its ground state (8 atoms, 4 k-points, 980 empty bands, 150 eV screening cutoff): 14 s on 16 vCPUs (AMD EPYC).", "Our DFT code, DD-RSH-CAM single point (8 atoms, 75 k-points): 52 s on 16 vCPUs (AMD EPYC).", "Our DFT code, DD-RSH-CAM's screened stand-in single point with band energies (8 atoms, 75 k-points, bands at 4 k-points): 72 s on 16 vCPUs (AMD EPYC).", "Our DFT code, r²SCAN single point, 2 runs (8 atoms): 7 s (36 k-points) and 16 s (200 k-points) on 4 vCPUs (Intel Xeon).", "Our DFT code, r²SCAN single point with band energies, 3 runs (8 atoms): from 10 s (75 k-points, bands at 4 k-points) to 23 s (36 k-points, bands at 62 k-points) on 4 vCPUs (Intel Xeon), summing to 44 s.", "Our DFT code, HSE06 single point with band energies (8 atoms, 75 k-points, bands at 4 k-points): 75 s on 16 vCPUs (Intel Xeon).", "Our DFT code, r²SCAN DFPT Γ-point phonons, permittivity and Born charges with their ground state (8 atoms, 5×5×5 k-mesh, 6×6×6 k-mesh for the field's response in a reduced basis): 12 min on 16 vCPUs (Intel Xeon).", "pydefect, finite-size charge corrections, 25 runs: 1 to 4 s each on 4 vCPUs, summing to 56 s.", "Its runs, timed or not, include those on the perfect crystal, and the semilocal search for the defect's structures."]}}